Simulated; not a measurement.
{"formula": "Y3GeTe2", "space_group": "Immm", "property": "relaxed structure and formation energy", "method": {"name": "r²SCAN+rVV10", "program": "dft", "known_error": "On compounds with a large volume per atom in our tests, it missed measured formation enthalpies by 0.06 eV per atom and volumes by 1.7% on average. Its competing phases and elements may have used any of our builds. Put on one zero, their energies agreed within 0.13 meV per atom in nine of ten, but about one magnetic run in fifty ended in another state."}, "notes": ["A learned potential took the relaxation's first steps, and DFT finished it. No distortion of lower symmetry was looked for, except any that an order of spins or orbitals brings, so the crystal may be unstable against one.", "The values with spin–orbit coupling rest on a further run, with no atom moved. All the others leave it out.", "The hull is built from a list of measured and predicted phases of these elements, in the same method. Most of those were relaxed by a learned potential and then loosely by DFT, which in a few left the potential's cell as it was.", "In our tests the cohesive energies of 22 transition metals missed by 0.4 eV per atom on average, and a compound carries its elements' errors in proportion.", "The states at the Fermi level are averaged over about 0.1 eV.", "A label such as Y1 counts that element's sites, in the structure's order.", "The formation energy is relative to hcp Y (ferromagnetic in r²SCAN+rVV10, unlike the real metal; the moments lower that metal by about 40 meV per Y atom), diamond Ge and trigonal Te."], "structure": {"cell": {"a": 4.26, "b": 6.032, "c": 13.017}, "sites": [["Y", "2a", 0, 0, 0], ["Y", "4i", 0, 0, 0.3536], ["Ge", "2d", 0.5, 0, 0.5], ["Te", "4j", 0.5, 0, 0.1731]], "relaxed_in": "r²SCAN+rVV10", "before_relaxation": {"source": "a calculated one, made by putting other elements into a structure from the Materials Project or the Crystallography Open Database and relaxing it with the learned potential PET-OMat", "space_group": "Immm", "cell": {"a": 4.283, "b": 6.057, "c": 13.093}, "sites": [["Y", "2a", 0, 0, 0], ["Y", "4i", 0, 0, 0.3541], ["Ge", "2d", 0.5, 0, 0.5], ["Te", "4j", 0.5, 0, 0.1732]]}}, "values": {"formation_energy_eV_per_atom": -1.512, "energy_above_hull_meV_per_atom": 15, "cohesive_energy_eV_per_atom": 5.19, "band_gap_eV": 0.0, "states_at_fermi_level_per_eV_per_atom": 0.32, "unenhanced_sommerfeld_coefficient_mJ_per_K2_per_mol_of_atoms": 0.76, "density_g_per_cm3": 5.9, "volume_Å3_per_atom": 27.87, "magnetic_order": "none", "formation_energy_with_spin_orbit_eV_per_atom": -1.506, "band_gap_with_spin_orbit_eV": 0.0, "states_at_fermi_level_with_spin_orbit_per_eV_per_atom": 0.32, "dimensions_of_bonding": 3, "is_polar": false, "nearest_neighbours_Å": {"Y–Ge": 2.86, "Y–Te": 3.04}, "neighbours": {"Y1": "2 Ge at 3.02 Å and 4 Te at 3.10 Å", "Y2": "2 Ge at 2.86 Å and 4 Te (2 at 3.04 and 2 at 3.17 Å)", "Ge": "6 Y (4 at 2.86 and 2 at 3.02 Å) [octahedron, angles 84 to 96°]", "Te": "6 Y (2 at 3.04, 2 at 3.10 and 2 at 3.17 Å) [TeY₆ octahedron, angles 84 to 95°]"}, "shortest_distances_of_other_pairs_Å": {"Y–Y": 3.81}, "lowest_mixture_of_other_formulas": [{"formula": "Y8Ge3Te5", "space_group": "R-3m", "share_of_atoms": 0.667, "formation_energy_eV_per_atom": -1.502, "structure_is_by_analogy": true}, {"formula": "Y4GeTe3", "space_group": "Cmmm", "share_of_atoms": 0.333, "formation_energy_eV_per_atom": -1.54, "structure_is_from": "Alexandria"}], "energy_above_that_mixture_meV_per_atom": 3}, "notes_on_the_results": {"notes": ["Through its 4 Te, Y1 shares edges with 4 Y, and corners with 12 Y (Y–Te–Y 85 to 179°). Through its 4 Te, Y2 shares edges with 5 Y, and corners with 10 Y (Y–Te–Y 84 to 179°). That count leaves out Ge.", "The crystal lies 15 meV per atom above another structure of this formula, one built by analogy with a form of Ce₃GeTe₂, in space group C2/m. That structure has a formation energy of −1.526 eV per atom and 27.9 Å³ per atom, and is listed with 12 atoms in its primitive cell. On its own mesh of k-points, that structure's gap is zero in r²SCAN+rVV10.", "No lower state came from starting with parallel spins."]}, "run_times": {"relaxation_and_ground_state": ["The learned potential PET-MAD, first guess at the structure, which DFT may not use (6 atoms): 11 s on 4 vCPUs (Intel Xeon).", "r²SCAN+rVV10 single point, 5 runs (6 atoms): from 12 s (48 k-points, spin-polarised) to 20 s (540 k-points) on 4 vCPUs, summing to 73 s.", "r²SCAN+rVV10 relaxation (6 atoms, 240 k-points, 6 steps): 10 s on 16 vCPUs (AMD EPYC).", "r²SCAN+rVV10 single point with band energies (6 atoms, 243 k-points, bands at 210 k-points): 11 s on 16 vCPUs (AMD EPYC).", "r²SCAN+rVV10 single point with density of states (6 atoms, 135 k-points, 1,080-point k-mesh for the density of states): 9 s on 16 vCPUs (AMD EPYC).", "r²SCAN+rVV10+SOC single point with density of states (6 atoms, 135 k-points, 1,080-point k-mesh for the density of states): 23 s on 16 vCPUs (AMD EPYC).", "Together these used 20 vCPU-minutes."]}}